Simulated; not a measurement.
{"formula": "BaAlF5", "space_group": "P2_1", "property": "Pockels effect", "method": {"name": "r²SCAN perturbation theory for χ⁽²⁾, the Raman tensors, the Born charges and the vibrations at Γ, in a clamped cell at 0 K and at low optical frequency", "program": "The DFT code, with our own scripts for combining those by Veithen, Gonze and Ghosez's formula", "known_error": "In our tests on ten bulk crystals with gaps over 1.5 eV in r²SCAN, a main entry was typically 16% from the measured one and 0.6 to 1.3 times it, but three or four times off against films of AlN and GaN, and other entries were rougher."}, "notes": ["r is in Voigt's notation, with x along a, y along b and z normal to both. Symmetry gives the entries that aren't listed, and all change sign in the inverted crystal.", "Each largest value is over all polarisations of the light and directions of the field. The field's sense, which isn't given, is the one that makes r positive, and its parts' signs follow that.", "A field E changes the refractive index n by −n³rE/2.", "The electrons' and the ions' parts are given for the six largest entries only.", "The remaining notes are on the crystal's structure and ground state.", "A real form can lie above another if it is made at high pressure or temperature. DFT can also misrank two forms, as r²SCAN puts rutile above anatase, and hcp Co above bcc.", "The gap of a halide in r²SCAN is typically 25 to 35% too narrow, by our tests."], "structure": {"cell": {"a": 5.257, "b": 9.672, "c": 7.383, "beta": 91.17}, "sites": [["Ba", "2a", 0.0147, 0, 0.387], ["Ba", "2a", 0.4856, 0.3459, 0.1401], ["Al", "2a", 0.017, 0.6308, 0.0758], ["Al", "2a", 0.4745, 0.2356, 0.6311], ["F", "2a", 0.0128, 0.7593, 0.9019], ["F", "2a", 0.0475, 0.5141, 0.2585], ["F", "2a", 0.2, 0.2453, 0.7953], ["F", "2a", 0.2306, 0.5331, 0.9424], ["F", "2a", 0.2496, 0.0497, 0.0307], ["F", "2a", 0.2475, 0.252, 0.448], ["F", "2a", 0.2735, 0.7369, 0.5279], ["F", "2a", 0.2949, 0.7296, 0.1749], ["F", "2a", 0.4407, 0.0555, 0.6376], ["F", "2a", 0.4882, 0.4171, 0.6588]], "relaxed_in": "r²SCAN", "starting_structure": "a measured one from the Crystallography Open Database"}, "values": {"largest_r_pm_per_V": 1.86, "largest_n3r_pm_per_V": 6.17, "largest_n3r_over_the_permittivity_along_the_field_pm_per_V": 0.61, "of_the_largest_r": {"light_polarised": "along a", "field": "along b", "electrons_part_pm_per_V": 0.14, "ions_part_pm_per_V": 1.72, "clamped_permittivity_along_the_field": 10.1, "vibrations_that_give_most": [{"frequency_cm-1": 42, "part_pm_per_V": 0.28, "kinetic_energy": "55% on F and 41% on Ba"}, {"frequency_cm-1": 64, "part_pm_per_V": 0.27, "kinetic_energy": "66% on F and 29% on Ba"}]}, "r_pm_per_V": {"r12": 1.86, "r61": 1.43, "r32": -0.88, "r22": -0.32, "r43": 0.13, "r63": 0.07, "r41": -0.06, "r52": 0.01}, "electrons_parts_pm_per_V": {"r12": 0.14, "r61": 0.15, "r32": -0.12, "r22": -0.33, "r43": -0.12, "r63": -0.02}, "ions_parts_pm_per_V": {"r12": 1.72, "r61": 1.29, "r32": -0.76, "r22": 0.02, "r43": 0.25, "r63": 0.09}, "refractive_indices_for_light_polarised": {"along b": 1.483, "at θ = 29° from z and φ = 180° from x": 1.488, "at θ = 61° from z and φ = 0° from x": 1.492}}, "ground_state": {"method": "r²SCAN", "program": "dft", "energy_above_hull_meV_per_atom": 9, "magnetic_order": "none"}, "notes_on_the_results": {"notes": ["The electrons' response keeps r²SCAN's own gap, which is about 8.5 eV on its k-mesh, though a mesh can miss the band edges. The cell is clamped, as above its acoustic resonances, so the part that a piezoelectric strain adds is left out.", "An assumed error of 0.06 eV/Å² in the force constants could change the largest r by about 0.20 pm/V.", "The product n³r is largest for about the same light and field as r.", "The ratio of n³r to the clamped permittivity along the field is largest for about the same light and field as r.", "The remaining notes are on the crystal's structure and ground state.", "The crystal lies 9 meV per atom above another structure of this formula, a measured one (COD 1000129) in space group P2_12_12_1."]}, "run_times": {"this_property": ["r²SCAN DFPT Raman tensors and χ⁽²⁾ with their ground state (28 atoms, 18 k-points, 36-point k-mesh for the density and further k-points of its own for the field's response): 67 s on 16 vCPUs (AMD EPYC).", "r²SCAN DFPT Γ-point phonons, permittivity and Born charges with their ground state (28 atoms, 24 k-points, further k-points of its own for the field's response): 80 s on 16 vCPUs (AMD EPYC).", "Together these used 39 vCPU-minutes."]}}